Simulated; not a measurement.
{"formula": "La3CuSnSe7", "space_group": "P6_3", "property": "point defect", "of": {"defect": "Cu vacancy"}, "method": {"name": "DD-RSH-CAM supercell at one k-point, with the atoms held where r²SCAN+rVV10 left them after a search in PBEsol, and corrected for its size", "program": "VASP 6.6.1, with our DFT code for the band gap and the permittivities, and pydefect 0.10.1 for the correction"}, "notes": ["Charges from +1 to −1 were calculated, in a supercell of 48 atoms whose images lie 10.7 Å apart. There, at one mean-value k-point, away from Γ, VASP relaxed nine defect structures with PBEsol, and then, with r²SCAN+rVV10, the best at each charge that the defect held. A relaxation stops, often at its first step in the second functional, once it is predicted to gain under 4 meV more in the first or 8 meV in the second, and that gain is counted. One that runs out of steps may have up to 50 meV left. The size correction (after Kumagai and Oba) uses a static permittivity of 15.6 to 19.4 by axis.", "VASP then ran DD-RSH-CAM on four of the defect's structures and on the perfect cell, with the atoms held. Those are the states that were stable in r²SCAN or might become so, and the hybrid hasn't tested any other charge. The valence-band top is the perfect cell's highest level, moved by r²SCAN's step from its k-point to the true top, and the gap of 2.4 eV is DD-RSH-CAM's by our DFT code. These values leave out spin–orbit coupling, which narrows the ground state's gap by 0.08 eV. DD-RSH-CAM's share of exact exchange falls from 100% at short range to 12% at long range, which is the inverse of the crystal's electronic permittivity, and is half way between at 0.4 Å. In our tests DD-RSH-CAM gives Cu₂O its measured gap, but makes those of CuCl, CuBr and CuI 0.5 to 0.8 eV too wide.", "The remaining notes are on the crystal's structure and ground state.", "r²SCAN+rVV10 puts Cu's and Ag's filled d levels too high, so such a compound's gap is typically 0.6 to 1.1 eV too narrow, and can close."], "caution": "Some of these results are doubtful; see the notes after them.", "values": {"host_band_gap_eV": 2.43, "stable_charges": [1, -1], "further_charges_may_be_stable": true, "transition_levels": [{"charges": "+1/-1", "above_valence_band_eV": 0.37, "below_conduction_band_eV": 2.07}]}, "structure": {"cell": {"a": 10.719, "c": 6.313}, "sites": [["La", "6c", 0.1372, 0.3561, 0], ["Cu", "2a", 0, 0, 0.4624], ["Sn", "2b", "1/3", "2/3", 0.5805], ["Se", "2b", "1/3", "2/3", 0.1865], ["Se", "6c", 0.0858, 0.5702, 0.7452], ["Se", "6c", 0.099, 0.2532, 0.475]], "relaxed_in": "r²SCAN+rVV10", "starting_structure": "a calculated one from the Materials Project"}, "ground_state": {"method": "r²SCAN+rVV10", "program": "our DFT code", "energy_above_hull_meV_per_atom": 0, "magnetic_order": "none"}, "notes_on_the_results": {"notes": ["As the Fermi level rises through the gap, the defect's charge goes from +1 to −1. (+1/−1) lies 0.37 eV above the valence-band top and 2.07 eV below the conduction-band bottom. It takes more than one electron at once, but there the charge 0 lies 0.07 eV higher, so near that a negative U isn't shown.", "Counting from the valence-band top, the study from r²SCAN+rVV10's energies, in HSE06's gap of 2.2 eV, has (0/−1) at 0.16 eV. That puts (0/−1) 2.02 eV below HSE06's conduction-band bottom. That study's energy at a charge of 0 isn't plain r²SCAN's, whose self-interaction tends to spread a carrier. The trapped hole's energy is taken from its orbital, as calculated in the same structure without that carrier.", "At a charge of −1, its 3 nearest Se (at first 2.37 Å away) move about 0.1 Å outwards. At a charge of +1, its 3 nearest Se (at first 2.37 Å away) move by up to 0.3 Å outwards and 0.8 Å inwards, and two Se have formed a bond of 2.42 Å.", "No starting structure put a second hole into the first one's distortion, so a state with two may lie lower than any here, which would deepen its level or add one."], "on_the_method": {"known_error": "This sort of defect wasn't checked systematically, but donors' levels deeper than 0.1 eV were 0.4 eV from measured ones on average, and anion vacancies' 0.2 eV."}}, "run_times": {"this_property": ["Our DFT code, r²SCAN DFPT permittivity and Born charges with their ground state (24 atoms, 45 k-points, further k-points of its own for the field's response): 12 min on 4 vCPUs (Intel Xeon Platinum 8259CL).", "Our DFT code, RPA@r²SCAN dielectric matrix at one q-point with its ground state (24 atoms, 2 k-points, 2,621 empty bands, 100 eV screening cutoff): 3.3 min on 16 vCPUs (AMD EPYC).", "Our DFT code, DD-RSH-CAM single point (24 atoms, 36 k-points): 6.0 min on 32 vCPUs (AMD EPYC).", "Our DFT code, DD-RSH-CAM's screened stand-in single point with band energies (24 atoms, 36 k-points, bands at 3 k-points): 8.0 min on 32 vCPUs (AMD EPYC).", "Our DFT code, r²SCAN single point, 2 runs (24 atoms): 25 s (36 k-points) and 38 s (96 k-points) on 4 vCPUs (Intel Xeon 6975P-C).", "Our DFT code, r²SCAN single point with band energies, 3 runs (24 atoms): from 46 s (45 k-points, bands at 4 k-points) to 82 s (36 k-points, bands at 38 k-points) on 4 vCPUs (AMD EPYC), summing to 3.1 min.", "Our DFT code, HSE06 single point with band energies (24 atoms, 36 k-points, bands at 3 k-points): 8.8 min on 32 vCPUs (AMD EPYC).", "Our DFT code, r²SCAN DFPT Γ-point phonons, permittivity and Born charges with their ground state (24 atoms, 45 k-points, further k-points of its own for the field's response): 54 min on 4 vCPUs (AMD EPYC 7R43).", "pydefect, finite-size charge corrections, 17 runs: 2 to 3 s each on 4 vCPUs (AMD EPYC), summing to 42 s.", "Its runs, timed or not, include those on the perfect crystal, and the semilocal search for the defect's structures."]}}